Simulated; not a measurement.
{"formula": "Ba2Ca6Pt", "space_group": "Fm-3m", "property": "optical response and colour of a metal", "method": {"name": "r²SCAN", "program": "dft", "known_error": "In our tests on 21 metals, its reflectance near 633 nm missed the measured one by 4 percentage points in the median, but by 19 to 28 in copper, TiN and AuAl₂, and in an earlier test by 38 in VN."}, "notes": ["The spectrum is that of independent particles, without local fields or spin–orbit coupling. The free electrons' damping isn't calculated, but taken as 0.1 eV. The transitions between bands are smeared by 0.1 eV, and their lifetimes, which would smooth peaks and dips, are left out.", "A reflectance is a flat surface's at normal incidence, and the colour is that of its mirror reflection in daylight. They and ε are means over polarisations. The film is free-standing and has that mean ε, and the sunlight is AM1.5G. The sphere is far smaller than the wavelength, and a value for a range is a mean over photon energy. The dip is the lowest clear local minimum from 390 to 750 nm, and its place is only rough.", "These are the figures of the magnetic order that is given, and can change much with that order. The plasma energy and colour can be far off if the moments are false.", "The lowest plasmon is taken as the first energy at which ε₁ rises through zero with an ε₂ under 2, or under 5 if that zero is sharp. The strongest peak of energy loss can lie far higher."], "caution": "The crystal's structure or ground state is in some doubt; see the notes after the results.", "structure": {"cell": {"a": 11.628}, "sites": [["Ba", "8c", 0.25, 0.25, 0.25], ["Ca", "24e", 0.2438, 0, 0], ["Pt", "4a", 0, 0, 0]], "relaxed_in": "r²SCAN", "starting_structure": "a calculated one from the Alexandria database"}, "values": {"unscreened_plasma_energy_of_free_electrons_eV": 2.34, "lowest_plasmon_eV": 4.33, "interband_onset_eV": null, "width_of_clear_window_above_plasmon_eV": 0.0, "reflectance_percent": {"450 nm": 48, "550 nm": 62, "633 nm": 57, "650 nm": 57}, "permittivity_at_633_nm": {"ε1": -5.5, "ε2": 9.1}, "dip_in_reflectance": {"wavelength_nm": 630, "reflectance_percent": 57}, "interband_ε2": {"0.5 eV": 77, "0.75 eV": 36, "1 eV": 18, "1.25 eV": 15, "1.5 eV": 12, "2 eV": 9.0, "3 eV": 3.9, "5 eV": 2.5}, "plasmonic_quality_−ε1/ε2_at_633_nm": 0.6, "colour_CIELAB": {"L*": 82, "a*": -8, "b*": 11, "C*": 13}, "sunlight_absorbed_by_an_opaque_piece_percent": 39, "daylight_through_a_10_nm_film_percent": 49, "absorption_of_a_small_sphere_in_water_um2_per_um3": {"400 to 700 nm": 51, "700 to 1350 nm": 9.5}, "mean_interband_ε2_from_800_to_2500_nm": 27}, "ground_state": {"method": "r²SCAN", "program": "dft", "energy_above_hull_meV_per_atom": 15, "magnetic_order": "ferromagnetic"}, "notes_on_the_results": {"notes": ["With the transitions between bands, the lowest plasmon lies at 4.33 eV, where the mean ε₁ rises through zero and ε₂, with the free electrons' part, is 1.8.", "Up to 8 eV, the mean ε₂ of the transitions between bands has local peaks of 2.7 at 4.8 eV and 1.5 at 7.8 eV. It is already over 1 at 0.3 eV, the lowest energy that is looked at, so no onset is given. It is over 1 at the plasmon, so no clear window, in which it would stay under 1, opens there.", "Between 0.5 and 5 eV, a small sphere of it in water absorbs with its most prominent peak at 3.68 eV, where its cross-section for each volume is 109 μm² per μm³ and ε is −1.9 + 2.5i. The sphere's plasmon needs ε₁ near −3.5 and a small ε₂.", "The remaining notes are on the crystal's structure and ground state.", "DFT often gives a metal weak moments that the real one lacks, so this one's may not be real."]}, "run_times": {"this_property": ["r²SCAN single point with independent-particle optics (9 atoms, 6×6×6 k-mesh, 197 bands, k·p interpolation between the k-points, spin-polarised): 2.3 min on 4 vCPUs (AMD EPYC)."]}}